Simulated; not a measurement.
{"formula": "BaMgP2O7", "space_group": "P2_1/c", "property": "relaxed structure and formation energy", "method": {"name": "r²SCAN", "program": "dft", "known_error": "On oxides and halides in our tests, it missed measured formation enthalpies by 0.07 eV per atom and volumes by 1% on average. Its competing phases and elements may have used one too. Put on one zero, their energies agreed within 0.13 meV per atom in nine of ten, but about one magnetic run in fifty ended in another state."}, "notes": ["A learned potential took the relaxation's first steps, and DFT finished it. No distortion of lower symmetry was looked for, except any that an order of spins or orbitals brings, so the crystal may be unstable against one.", "The hull is built from a list of measured and predicted phases of these elements, in the same method. Most of those were relaxed by a learned potential and then loosely by DFT, which in a few left the potential's cell as it was.", "A label such as P1 counts that element's sites, in the structure's order.", "The formation energy is relative to bcc Ba, hcp Mg, black P (measured enthalpies usually start from red P or else from white P, which lies higher) and O₂ molecules.", "Our list of phases has no other structure of this formula, so none was compared.", "The gap in r²SCAN is typically 20 to 30% too narrow, by our tests."], "structure": {"cell": {"a": 5.494, "b": 8.567, "c": 13.722, "beta": 112.14}, "sites": [["Ba", "4e", 0.0569, 0.3737, 0.2967], ["Mg", "4e", 0.3339, 0.1643, 0.1243], ["P", "4e", 0.3047, 0.6848, 0.5182], ["P", "4e", 0.3978, 0.5615, 0.1683], ["O", "4e", 0.0664, 0.655, 0.4189], ["O", "4e", 0.2543, 0.6423, 0.0554], ["O", "4e", 0.2934, 0.6353, 0.2471], ["O", "4e", 0.3094, 0.0978, 0.2917], ["O", "4e", 0.3266, 0.5774, 0.6095], ["O", "4e", 0.3244, 0.1084, 0.6531], ["O", "4e", 0.4385, 0.1888, 0.9997]], "relaxed_in": "r²SCAN", "before_relaxation": {"source": "a measured one from the Crystallography Open Database", "space_group": "P2_1/c", "cell": {"a": 5.483, "b": 8.561, "c": 13.649, "beta": 112.36}, "sites": [["Ba", "4e", 0.0509, 0.3708, 0.293], ["Mg", "4e", 0.3319, 0.1631, 0.1226], ["P", "4e", 0.3038, 0.6859, 0.5171], ["P", "4e", 0.4003, 0.5598, 0.1668], ["O", "4e", 0.0693, 0.6587, 0.4156], ["O", "4e", 0.2554, 0.6412, 0.0539], ["O", "4e", 0.2949, 0.6307, 0.2454], ["O", "4e", 0.3085, 0.0971, 0.2929], ["O", "4e", 0.3151, 0.5784, 0.6071], ["O", "4e", 0.3309, 0.1098, 0.6514], ["O", "4e", 0.4371, 0.1867, 0.9978]]}}, "values": {"formation_energy_eV_per_atom": -2.906, "energy_above_hull_meV_per_atom": 0, "cohesive_energy_eV_per_atom": 5.67, "band_gap_eV": 6.18, "gap_is_direct": true, "least_direct_gap_eV": 6.18, "density_g_per_cm3": 3.73, "volume_Å3_per_atom": 13.59, "magnetic_order": "none", "dimensions_of_bonding": 3, "is_polar": false, "nearest_neighbours_Å": {"P–O": 1.5, "Mg–O": 1.99, "Ba–O": 2.71}, "neighbours": {"Ba": "10 O at 2.71 to 3.35 Å [2 more O at 3.69 to 3.76 Å]", "Mg": "6 O (5 at 1.99 to 2.15 and 1 at 2.42 Å) [MgO₆ octahedron, uneven bonds, angles 65 to 112°]", "P1 and P2": "4 O at 1.50 to 1.62 Å", "O1": "1 P at 1.51 Å, 1 Mg at 2.05 Å and 2 Ba at 2.92 and 3.35 Å", "O2": "2 P at 1.61 and 1.62 Å (128° apart)", "O3": "1 P at 1.54 Å, 1 Mg at 2.15 Å and 2 Ba at 2.71 and 2.80 Å", "O4": "1 P at 1.52 Å, 1 Mg at 2.42 Å and 2 Ba at 2.71 and 2.75 Å", "O5": "1 P at 1.52 Å, 1 Mg at 2.08 Å and 2 Ba at 2.88 and 3.17 Å", "O6 and O7": "1 P at 1.50 to 1.52 Å, 1 Mg at 1.99 to 2.01 Å and 1 Ba at 2.84 to 2.87 Å"}, "shortest_distances_of_other_pairs_Å": {"Ba–P": 3.42, "Ba–Mg": 3.71}, "lowest_mixture_of_other_formulas": [{"formula": "BaMg3(P2O7)2", "space_group": "P2_1/c", "share_of_atoms": 0.667, "formation_energy_eV_per_atom": -2.843, "structure_is_by_analogy": true}, {"formula": "Ba2P2O7", "space_group": "Pnma", "share_of_atoms": 0.333, "formation_energy_eV_per_atom": -3.018, "structure_is_from": "the Materials Project"}], "energy_above_that_mixture_meV_per_atom": -5}, "measured": ["Measured at an unlisted temperature: a = 5.483 Å, b = 8.561 Å, c = 13.649 Å and β = 112.36° (Zhurnal Neorganicheskoi Khimii 36, 851, 1991; COD 1535778). The relaxed volume is 1.0% larger. In the measured cell, the relaxed fractional coordinates put every atom within 0.07 Å of its measured place.", "Measured: volume 13.47 Å³/atom (diffraction)."], "notes_on_the_results": {"notes": ["Through its 10 O, Ba shares faces with 2 Ba and 2 Mg, edges with 1 Mg and 2 P, and corners with 2 Ba, 2 Mg and 6 P. Through its 6 O, Mg shares faces with 2 Ba, edges with 1 Ba and 1 P, and corners with 2 Ba and 4 P. Through its 4 O, P1 shares an edge with 1 Ba, and corners with 3 Ba, 3 Mg and 1 P (P–O–P 128°). Through its 4 O, P2 shares edges with 1 Ba and 1 Mg, and corners with 3 Ba, 1 Mg and 1 P (P–O–P 128°).", "The relaxed crystal is itself among the listed phases, one from the Materials Project, and the Materials Project or the COD lists a sample in its space group.", "No moments survive from a start with parallel spins.", "The band gap is direct, at Γ."]}, "run_times": {"relaxation_and_ground_state": ["The learned potential PET-MAD, first guess at the structure, which DFT may not use (44 atoms): 20 s on 4 vCPUs (AMD EPYC).", "r²SCAN single point, 2 runs (44 atoms): 16 s (60 k-points) and 19 s (20 k-points, spin-polarised) on 16 vCPUs (AMD EPYC).", "r²SCAN relaxation (44 atoms, 20 k-points, 7 steps): 21 s on 16 vCPUs (AMD EPYC).", "r²SCAN single point with band energies, 2 runs (44 atoms, 20 k-points): 9 s (bands at 5 k-points) and 25 s (bands at 53 k-points) on 16 vCPUs (AMD EPYC).", "Together these used 25 vCPU-minutes."]}}